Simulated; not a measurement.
{"formula": "CoPd2Se4", "space_group": "Imma", "property": "band gap", "method": {"name": "HSE06, without phonons or spin–orbit coupling", "program": "dft", "known_error": "In our tests HSE06 closed several narrow gaps, of up to 0.3 eV, and an optical one of 0.75 eV. A zero can also be false where the real crystal has a lower symmetry."}, "notes": ["The calculation keeps the crystal's symmetry, so it could miss a gap that needs orbitals or charges to order, or atoms to pair."], "values": {"band_gap_eV": 0.0}, "structure": {"cell": {"a": 7.151, "b": 7.417, "c": 10.291}, "sites": [["Co", "4c", 0.25, 0.25, 0.25], ["Pd", "4a", 0, 0, 0], ["Pd", "4e", 0, 0.25, 0.6304], ["Se", "8h", 0, 0.0351, 0.2445], ["Se", "8i", 0.2347, 0.25, 0.0193]], "relaxed_in": "r²SCAN", "starting_structure": "a calculated one from the Alexandria database"}, "ground_state": {"method": "r²SCAN", "program": "dft", "energy_above_hull_meV_per_atom": 20, "band_gap_eV": 0.0, "magnetic_order": "none"}, "run_times": {"this_property": ["HSE06 single point with band energies (14 atoms, 4×4×4 k-mesh, bands at 3 k-points): 85 s on 16 vCPUs (Intel Xeon).", "HSE06 single point (14 atoms, 4×4×4 k-mesh): 36 s on 16 vCPUs (AMD EPYC).", "Together these used 32 vCPU-minutes."]}}